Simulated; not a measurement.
{"formula": "LaAuSb2", "space_group": "I4/mmm", "property": "Bader charges", "method": {"name": "r²SCAN+rVV10, with Bader's analysis of the density", "program": "our DFT code", "known_error": "In our tests on over 100 crystals, our DFT code's and VASP's mean charges of an element differed by 0.01 e in the median, and by about 0.3 e at most, in perchlorates, where our DFT code's match a calculation with all the electrons."}, "notes": ["Sites are numbered by element in the order of the structure's list, and are given only where an element's atoms differ by 0.05 e or more.", "A Bader charge is not an oxidation state: in a salt it's usually smaller, and in an alloy it also counts how the atoms share the space.", "Our own script averages the atoms' charges, and gives any maximum of the density on a bond between two like atoms of a non-metal or metalloid to those atoms.", "Electrons between the atoms, as in an electride, count as an atom's unless the density has a maximum there.", "The values leave out spin–orbit coupling."], "caution": "The crystal's structure or ground state is in some doubt; see the notes after the results.", "values": {"mean_charges_e": {"La": 1.52, "Au": -0.57, "Sb": -0.48}, "charges_of_unlike_sites_e": {"Sb1": -0.57, "Sb2": -0.39}, "mean_basin_volumes_Å3": {"La": 22.4, "Au": 22.4, "Sb": 29.7}}, "structure": {"cell": {"a": 4.429, "c": 21.26}, "sites": [["La", "4e", 0, 0, 0.1224], ["Au", "4d", 0, 0.5, 0.25], ["Sb", "4c", 0, 0.5, 0], ["Sb", "4e", 0, 0, 0.3339]], "relaxed_in": "r²SCAN+rVV10", "starting_structure": "a calculated one from the Alexandria database"}, "ground_state": {"method": "r²SCAN+rVV10", "program": "our DFT code", "energy_above_hull_meV_per_atom": 39, "magnetic_order": "none"}, "notes_on_the_results": {"notes": ["The remaining notes are on the crystal's structure and ground state.", "Another structure of this formula, a measured one (COD 1510213) in space group P4/nmm, lies 8 meV per atom below the crystal."]}, "run_times": {"this_property": ["Our DFT code, r²SCAN+rVV10 single point with Bader charges (8 atoms, 512 k-points): 32 s on 4 vCPUs (Intel Xeon)."]}}